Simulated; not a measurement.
{"formula": "MgSe2O5", "space_group": "Pbcn", "property": "point defect", "of": {"defect": "interstitial H"}, "method": {"name": "r²SCAN supercell at one k-point, searched from several starting structures in PBEsol, corrected for its size, and set against HSE06's band edges", "program": "VASP 6.6.1, with our DFT code for the band edges and the permittivity, and pydefect 0.10.1 for the correction", "known_error": "This sort of defect wasn't checked systematically, but donors' levels deeper than 0.1 eV were 0.4 eV from measured ones on average, and anion vacancies' 0.6 eV; formation energies were 0.5 eV off for Schottky and Frenkel pairs, nearly all in halides, and a like calculation of neutral oxygen vacancies was 0.8 eV off."}, "notes": ["Charges from +1 to −1 were calculated, in a supercell of 128 atoms whose images lie 12.4 Å apart. There, at one mean-value k-point, away from Γ, VASP relaxed twelve defect structures with PBEsol, and then, with r²SCAN, the best at each charge that the defect held. A relaxation stops, often at its first step in the second functional, once it is predicted to gain under 4 meV more in the first or 8 meV in the second, and that gain is counted. One that runs out of steps may have up to 50 meV left. The size correction (after Kumagai and Oba) uses a static permittivity of 6.8 to 11.4 by axis.", "Only its likeliest places were calculated, so a lower one may have been missed. Only the nearest neighbours are listed, so longer bonds may be left out. HSE06 often makes so wide a gap too narrow, by a few tenths of an eV or, in the widest, by over 2 eV, so levels may lie further from one edge or both than is given, and one just inside the true gap may be missed. The edges' error also passes into the formation energies of charged states, and of those with a shallow or localised carrier.", "The remaining notes are on the crystal's structure and ground state.", "The gap in r²SCAN is typically 20 to 30% too narrow, by our tests."], "caution": "Some of these results are doubtful; see the notes after them.", "values": {"host_band_gap_eV": 4.4, "stable_charges": [1, 0, -1], "transition_levels": [{"charges": "+1/0", "above_valence_band_eV": 2.29, "below_conduction_band_eV": 2.1, "kind": "electron localised at the defect"}, {"charges": "0/-1", "above_valence_band_eV": null, "below_conduction_band_eV": null}], "formation_energy_with_fermi_level_at_valence_band_top_eV": {"+1": -0.89, "0": 1.4, "-1": 4.53}, "formation_energy_with_fermi_level_in_mid_gap_eV": 1.31, "growth_for_these_energies": {"favours_the_defect": "most", "chemical_potentials_from_elements_at_0_K_eV": {"H": -1.01}, "in_equilibrium_with": ["elemental Se", "solid MgSeO₃·2H₂O from the Materials Project"]}, "unpaired_electrons": {"+1": 0, "0": 1, "-1": 0}, "capture_of_a_carrier": {"charge_before": 0, "captures": "hole", "zero_phonon_line_eV": 2.29, "relaxation_energy_eV": 1.43, "mean_phonon_energy_meV": 54, "huang_rhys_factor": 26.8, "classical_barrier_to_nonradiative_capture_eV": 0.13, "emission_peak_if_radiative_eV": 0.86, "emission_width_at_300_K_eV": 0.74}}, "structure": {"cell": {"a": 6.825, "b": 10.39, "c": 6.044}, "sites": [["Mg", "4c", 0, 0.0601, 0.25], ["Se", "8d", 0.1329, 0.3456, 0.0304], ["O", "4c", 0, 0.4315, 0.25], ["O", "8d", 0.1576, 0.0679, 0.5477], ["O", "8d", 0.1912, 0.2086, 0.1572]], "relaxed_in": "r²SCAN", "starting_structure": "a calculated one from the Materials Project"}, "ground_state": {"method": "r²SCAN", "program": "our DFT code", "energy_above_hull_meV_per_atom": 0, "magnetic_order": "none"}, "notes_on_the_results": {"notes": ["Aligned by the mean electrostatic potential, HSE06's valence-band top lies 0.53 eV below r²SCAN's, and its conduction-band bottom 0.37 eV above r²SCAN's, whose gap is 3.50 eV with the supercell's settings. Unless it is said below, a deep level stays put while those edges move, so its depth changes by that edge's shift.", "At the level (+1/0) the electron is localised on a single Se (one with 3 O neighbours). Its energy is taken from the orbital that it fills, in the distorted cell with that orbital empty, since r²SCAN would spread it out, and moves with the conduction-band bottom from r²SCAN to HSE06. The level (0/−1) isn't settled, since if the localised electron comes out too deep, it comes out too near the conduction band. The crossing (+1/−1) doesn't depend on that, and lies 2.71 eV above the valence-band top.", "At a charge of +1, it has 1 O at 0.97 Å. At a charge of −1, it has 1 O at 0.97 Å. At a charge of 0 the defect has the localised electron. 48% of its orbital is on one Se, with 40% in all on four O nearby. The Se's 3 bonds to O, of 1.66 to 1.97 Å, lengthen by between 0.03 and 0.53 Å. The Se moves 0.27 Å relative to those neighbours.", "From H₂ gas at 1000 K and 1 bar, whatever else that would form, H⁺ costs −1.19 eV with the Fermi level at the valence-band top.", "At a charge of 0 the defect can capture a hole from the valence-band top, which frees 2.29 eV. The atoms then move, by 4.5 amu^½ Å in mass-weighted distance, and give 1.43 eV to phonons, so the emission peaks at 0.86 eV. Of that relaxation, 0.27 eV is the correction for the cell's size, mostly for the ions' polarisation beyond it. The motion and its forces are only those within the cell. By the forces that set off that motion, the phonons' mean energy is 54 meV, and so the Huang–Rhys factor is 27. That makes the band 0.65 eV wide at half its height in the cold, and 0.74 eV at 300 K. The two states' parabolas cross 0.13 eV up, which is the classical barrier to capture without light. Any error in HSE06's gap passes into these energies. Stiff modes rule the phonons' mean energy, so the Huang–Rhys factor is a lower bound. In our tests in GaN, this method's emission peaks were 0.15 to 0.9 eV too low.", "In r²SCAN the lowest state at a charge of −1 came from the proton's own structure, and lies 0.32 eV below the best from the other starting structures. From +1 to that state the H stays bonded to O, and one Se–O bond lengthens from 1.85 to 2.79 Å.", "H is bonded at −1 as it is at +1, so it isn't a hydride there, and the two electrons are on the host. By this method an electron also traps itself in the perfect crystal, by 1.22 eV, so no more than the rest of its depth binds it to the defect.", "These numbers aren't settled, and are only for information. Counted from the valence-band top, the runs put the level (0/−1) at 3.12 eV.", "H₂ and O₂ are taken as no richer than at 1000 K and 1 bar, and all else is at 0 K. Steam and hydrogen's other gaseous compounds are counted only as solids at 0 K, so in a crystal that hydrogen reduces easily the true formation energy is higher. With the Fermi level less than 0.89 eV above the valence-band top its energy is below zero, so it would form until it had pushed the Fermi level back."]}, "run_times": {"this_property": ["Our DFT code, r²SCAN single point (32 atoms, 24 k-points): 16 s on 4 vCPUs (AMD EPYC).", "Our DFT code, HSE06 single point with band energies (32 atoms, 18 k-points, bands at 1 k-point): 92 s on 16 vCPUs (AMD EPYC).", "Our DFT code, r²SCAN single point with band energies (32 atoms, 75 k-points, bands at 4 k-points): 11 s on 16 vCPUs (AMD EPYC).", "Our DFT code, r²SCAN DFPT Γ-point phonons, permittivity and Born charges with their ground state (32 atoms, 24 k-points, further k-points of its own for the field's response): 2.1 min on 16 vCPUs (AMD EPYC).", "pydefect, finite-size charge corrections, 20 runs: 2 to 3 s each on 4 vCPUs (AMD EPYC), summing to 49 s.", "Its runs, timed or not, include those on the perfect crystal, and any on an element, but not those behind its hull of competing phases."]}}